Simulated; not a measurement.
{"material": "amorphous Ti₀.₉La₀.₁O₁.₉₅ on 4H-SiC", "family": "amorphous insulators on GaN and silicon carbide", "design": {"channel": "4H-SiC", "host": "Ti", "guest": "La", "share": 0.1, "nitrogen": 0}, "what": "one cell of amorphous Ti₀.₉La₀.₁O₁.₉₅", "formula": "La4Ti31O68", "method": "Quenched from the melt with the learned potential PET-MAD, which also gave the vibrations, and relaxed with its cell in r²SCAN (our DFT code). The gap with vibrations is from one snapshot, so its difference from the gap at rest is noisy. A gap is at Γ. It passes over one filled level for every 20 anions, and up to as many empty ones that are spread over fewer than ten atoms. The number of empty levels that are passed over is 0 in r²SCAN, 0 in HSE06, and in dielectric-dependent PBE0 0 at rest and 1 in the snapshot. So those four gaps may not all end on the same level. With no empty level passed over in each, and the same filled ones, the gaps would be 3.39, 4.58, 5.16 and 4.98 eV. Our DFT code is version 0.2.0, and VASP is version 6.6.1, in our patched build r10. PET-MAD gives forces in two ways, as the gradient of its energy and by a quicker direct prediction, which needn't agree with it. This cell was quenched with the gradient, and the glasses in the method's own check against measurements with the direct forces. The optical permittivity is from r²SCAN in VASP.", "check_against_measurements": {"summary": "Barriers for holes were compared with 18 photoemission values from three groups, mostly of simple oxides on GaN. A change of insulator within one group's values was 0.63 eV off, against 1.03 eV for predicting no change, but among the metal oxides alone it was hardly better than predicting no change. Barriers for electrons failed the same check (1.6 eV off, no better than no change), and oxynitrides, the interface's own dipole and the other properties are unchecked.", "properties": {"barrier for holes": {"bar": "missed, with an error in a change of 0.63 eV, where 0.5 was allowed and predicting no change gives 1.03", "least_change_taken_as_resolved": "0.65 eV"}}, "failed": {"barrier for electrons": "an error in a change of 1.63 eV, against a bar of 0.50 and 1.60 for predicting no change"}}, "known_limit": "Against 12 measured cases on GaN and SiC, ten of this method's conduction edges were within about 0.8 eV, as often high as low. MgO's was about 3 eV too low, and that of an oxide of Al and Ti 1.5 eV too high. So a change in the barrier for electrons between insulators was no better than predicting none.", "caveats": ["By our own rule, a cell is partly crystallised if its cations' strongest Bragg peak is over half a perfect crystal's. Glassy ones have 0.15 to 0.4 of it, and some lie between.", "The hybrid's gaps of these glasses can miss those of real films by about 2 eV either way. Silica's is 9.9 eV against a measured 8.9 (Afanas'ev and Stesmans, 2000), and MgO's barriers on GaN are 2.3 eV for holes and 0.1 for electrons, against a measured 1.2 and 2.8 (Supardan and colleagues, 2019)."], "quench_ps": 13.8, "partly_crystallised": false, "density_g_cm3": 3.502, "optical_permittivity_zz": 4.339, "gap_ev": {"r2scan": 3.388, "hse06": 4.578, "dielectric_dependent_pbe0": 5.156, "dielectric_dependent_pbe0_with_vibrations": 5.069}, "cations": {"La": {"anions_around": 7.25, "median_bond_angstrom": 2.516}, "Ti": {"anions_around": 5.226, "median_bond_angstrom": 1.895}}, "largest_force_left_ev_angstrom": 0.028, "structure_from_learned_potential": {"lattice_angstrom": [[11.399, 0.0, 0.0], [0.0, 11.399, 0.0], [0.0, 0.0, 11.399]], "sites_fractional": [["O", 0.4438, 0.2377, 0.367], ["Ti", 0.3714, 0.2914, 0.7665], ["Ti", 0.2877, 0.5206, 0.6597], ["O", 0.2133, 0.1296, 0.3298], ["Ti", 0.1079, 0.9184, 0.138], ["O", 0.3653, 0.9074, 0.7361], ["O", 0.7221, 0.317, 0.065], ["Ti", 0.4767, 0.9194, 0.8527], ["O", 0.0886, 0.494, 0.0868], ["O", 0.8755, 0.6741, 0.4875], ["Ti", 0.7998, 0.2581, 0.2098], ["O", 0.755, 0.5132, 0.6134], ["O", 0.8089, 0.4123, 0.2534], ["O", 0.6924, 0.7605, 0.6559], ["Ti", 0.4258, 0.8788, 0.141], ["Ti", 0.0928, 0.7323, 0.7777], ["O", 0.7608, 0.1893, 0.4628], ["O", 0.7905, 0.1023, 0.0973], ["Ti", 0.6611, 0.8869, 0.2855], ["O", 0.4245, 0.3501, 0.8992], ["O", 0.8315, 0.9202, 0.854], ["Ti", 0.4563, 0.0395, 0.6003], ["O", 0.5598, 0.0732, 0.4848], ["O", 0.3949, 0.9581, 0.9982], ["O", 0.9495, 0.923, 0.0618], ["O", 0.5329, 0.7722, 0.8385], ["O", 0.6213, 0.9626, 0.9374], ["O", 0.2379, 0.4954, 0.5113], ["O", 0.9962, 0.1285, 0.4915], ["O", 0.6132, 0.3707, 0.4744], ["Ti", 0.2662, 0.1309, 0.0024], ["Ti", 0.7385, 0.484, 0.1033], ["Ti", 0.8636, 0.9993, 0.1934], ["O", 0.4216, 0.4207, 0.6509], ["O", 0.8949, 0.1461, 0.2785], ["O", 0.0953, 0.7965, 0.3897], ["O", 0.3102, 0.1542, 0.8599], ["Ti", 0.8106, 0.6591, 0.6519], ["O", 0.3795, 0.1628, 0.1223], ["Ti", 0.0007, 0.7811, 0.5232], ["O", 0.8507, 0.6071, 0.0957], ["O", 0.6206, 0.7444, 0.3494], ["O", 0.3089, 0.7359, 0.4491], ["O", 0.4046, 0.755, 0.2604], ["O", 0.8453, 0.3795, 0.8683], ["Ti", 0.2228, 0.7566, 0.3099], ["La", 0.5844, 0.1368, 0.0568], ["O", 0.0307, 0.9931, 0.2551], ["O", 0.1849, 0.2731, 0.0416], ["Ti", 0.8468, 0.2438, 0.9452], ["Ti", 0.6083, 0.2146, 0.4171], ["O", 0.1529, 0.7944, 0.6246], ["Ti", 0.4778, 0.71, 0.4336], ["Ti", 0.0782, 0.3408, 0.1423], ["O", 0.2402, 0.3866, 0.7603], ["Ti", 0.289, 0.4953, 0.3565], ["O", 0.7526, 0.8668, 0.1604], ["O", 0.0888, 0.7548, 0.1494], ["Ti", 0.9757, 0.9763, 0.9073], ["Ti", 0.7218, 0.4802, 0.8214], ["O", 0.5339, 0.9707, 0.2152], ["O", 0.0549, 0.2982, 0.2924], ["O", 0.6506, 0.2089, 0.256], ["O", 0.4889, 0.8191, 0.5508], ["Ti", 0.7169, 0.0315, 0.7962], ["Ti", 0.483, 0.627, 0.1788], ["O", 0.3216, 0.9735, 0.5269], ["O", 0.9224, 0.9092, 0.529], ["La", 0.2658, 0.4712, 0.9529], ["O", 0.6301, 0.5488, 0.1975], ["Ti", 0.5382, 0.7013, 0.6847], ["Ti", 0.0095, 0.636, 0.0713], ["O", 0.4367, 0.554, 0.3351], ["La", 0.7291, 0.5451, 0.4003], ["Ti", 0.5827, 0.4396, 0.6217], ["Ti", 0.8478, 0.0637, 0.5108], ["O", 0.9517, 0.1338, 0.8872], ["O", 0.2013, 0.6006, 0.2822], ["O", 0.5295, 0.7636, 0.0866], ["O", 0.1984, 0.6066, 0.7851], ["Ti", 0.3081, 0.8344, 0.5956], ["O", 0.5658, 0.004, 0.732], ["O", 0.1454, 0.0234, 0.0193], ["Ti", 0.3298, 0.2203, 0.2708], ["O", 0.643, 0.3556, 0.736], ["O", 0.8002, 0.6231, 0.8155], ["O", 0.4191, 0.1792, 0.6523], ["O", 0.2692, 0.3713, 0.2546], ["La", 0.7149, 0.7644, 0.96], ["O", 0.9396, 0.2874, 0.0855], ["O", 0.2594, 0.8949, 0.1983], ["O", 0.0243, 0.6757, 0.9257], ["O", 0.7122, 0.167, 0.8818], ["O", 0.5561, 0.6016, 0.5253], ["O", 0.9675, 0.7083, 0.6838], ["O", 0.0824, 0.8847, 0.8355], ["Ti", 0.0538, 0.1443, 0.347], ["O", 0.3738, 0.6618, 0.6621], ["O", 0.5793, 0.5639, 0.7493], ["O", 0.7941, 0.0641, 0.6604], ["O", 0.3881, 0.5637, 0.0821], ["O", 0.6641, 0.5255, 0.9667], ["O", 0.7762, 0.973, 0.3511]]}, "structure_after_r2scan": {"lattice_angstrom": [[11.429, 0.18, -0.003], [0.18, 11.317, -0.451], [-0.003, -0.451, 11.484]], "sites_fractional": [["O", 0.4551, 0.2048, 0.3992], ["Ti", 0.4718, 0.3177, 0.7358], ["Ti", 0.3035, 0.5274, 0.6556], ["O", 0.2034, 0.1315, 0.3572], ["Ti", 0.0965, 0.912, 0.1452], ["O", 0.3349, 0.8774, 0.7682], ["O", 0.7201, 0.3265, 0.0435], ["Ti", 0.4449, 0.9333, 0.8744], ["O", 0.0963, 0.4788, 0.0693], ["O", 0.8678, 0.6996, 0.4946], ["Ti", 0.8003, 0.2627, 0.185], ["O", 0.7695, 0.5232, 0.5974], ["O", 0.8173, 0.4229, 0.2315], ["O", 0.6939, 0.7814, 0.6753], ["Ti", 0.4124, 0.8677, 0.1587], ["Ti", 0.0945, 0.7265, 0.7791], ["O", 0.7254, 0.1845, 0.4779], ["O", 0.7813, 0.1063, 0.0864], ["Ti", 0.6379, 0.9178, 0.3254], ["O", 0.4707, 0.3158, 0.8959], ["O", 0.8134, 0.9157, 0.8586], ["Ti", 0.4788, 0.0227, 0.5866], ["O", 0.5731, 0.9997, 0.4558], ["O", 0.3596, 0.9242, 0.0186], ["O", 0.9355, 0.9151, 0.0662], ["O", 0.5265, 0.7797, 0.851], ["O", 0.5937, 0.9771, 0.9471], ["O", 0.2359, 0.5013, 0.5136], ["O", 0.97, 0.1489, 0.4813], ["O", 0.6343, 0.4021, 0.4381], ["Ti", 0.2769, 0.096, 0.0233], ["Ti", 0.7442, 0.4918, 0.0939], ["Ti", 0.8435, 0.0033, 0.1892], ["O", 0.4488, 0.431, 0.6], ["O", 0.8799, 0.164, 0.2731], ["O", 0.0847, 0.7892, 0.3962], ["O", 0.3775, 0.0989, 0.9058], ["Ti", 0.8111, 0.6701, 0.6569], ["O", 0.3689, 0.1449, 0.1487], ["Ti", 0.0017, 0.7921, 0.5346], ["O", 0.8572, 0.6081, 0.0868], ["O", 0.61, 0.7637, 0.3551], ["O", 0.3067, 0.7492, 0.4528], ["O", 0.3934, 0.7453, 0.2633], ["O", 0.8362, 0.3758, 0.8468], ["Ti", 0.2146, 0.7525, 0.3147], ["La", 0.5651, 0.1733, 0.0274], ["O", 0.0168, 0.9966, 0.2621], ["O", 0.1973, 0.2535, 0.0264], ["Ti", 0.8347, 0.2433, 0.9201], ["Ti", 0.6113, 0.2461, 0.3959], ["O", 0.1493, 0.7944, 0.6302], ["Ti", 0.4747, 0.7163, 0.4352], ["Ti", 0.0748, 0.3256, 0.1147], ["O", 0.3182, 0.3963, 0.7538], ["Ti", 0.2968, 0.498, 0.3657], ["O", 0.7269, 0.8935, 0.1725], ["O", 0.0851, 0.7445, 0.151], ["Ti", 0.9556, 0.9713, 0.9142], ["Ti", 0.7196, 0.4943, 0.8161], ["O", 0.5098, 0.9661, 0.2332], ["O", 0.0656, 0.2885, 0.2615], ["O", 0.6462, 0.2344, 0.24], ["O", 0.4814, 0.8289, 0.5685], ["Ti", 0.699, 0.0129, 0.7844], ["Ti", 0.4812, 0.6177, 0.1792], ["O", 0.3262, 0.9873, 0.5654], ["O", 0.9383, 0.9316, 0.5497], ["La", 0.2891, 0.427, 0.9474], ["O", 0.6375, 0.5609, 0.1951], ["Ti", 0.54, 0.7285, 0.6965], ["Ti", 0.0162, 0.6253, 0.0606], ["O", 0.443, 0.5588, 0.3428], ["La", 0.7468, 0.5734, 0.3854], ["Ti", 0.5998, 0.4698, 0.592], ["Ti", 0.8357, 0.0633, 0.5065], ["O", 0.9436, 0.1238, 0.875], ["O", 0.2052, 0.5914, 0.2838], ["O", 0.5164, 0.7492, 0.0915], ["O", 0.2022, 0.5998, 0.7714], ["Ti", 0.3033, 0.8379, 0.6144], ["O", 0.5429, 0.9837, 0.7339], ["O", 0.1359, 0.0174, 0.0402], ["Ti", 0.331, 0.1994, 0.3041], ["O", 0.6309, 0.3681, 0.7138], ["O", 0.8021, 0.6281, 0.8158], ["O", 0.4695, 0.1797, 0.6487], ["O", 0.2966, 0.3534, 0.2862], ["La", 0.6971, 0.7823, 0.9792], ["O", 0.9345, 0.2796, 0.061], ["O", 0.2424, 0.8898, 0.2184], ["O", 0.0341, 0.6666, 0.9197], ["O", 0.7017, 0.1622, 0.8628], ["O", 0.5744, 0.6225, 0.5191], ["O", 0.9693, 0.7054, 0.6845], ["O", 0.0691, 0.8813, 0.8447], ["Ti", 0.0415, 0.1501, 0.3436], ["O", 0.382, 0.6665, 0.6523], ["O", 0.5887, 0.58, 0.7366], ["O", 0.7622, 0.0452, 0.6508], ["O", 0.3973, 0.528, 0.0872], ["O", 0.6632, 0.5379, 0.9608], ["O", 0.7898, 0.9795, 0.3623]]}, "run_times": ["r²SCAN and HSE06 on the channel's crystal in our DFT code (8 atoms): 8 s on 16 vCPUs (Intel Xeon).", "melt and quench of the insulator on the channel with PET-MAD, 10 runs (283 atoms): 866 to 1,458 s each on 16 vCPUs (AMD EPYC, Intel Xeon).", "r²SCAN relaxation of the stack in our DFT code, 10 runs (379 atoms): 269 to 809 s each on 16 vCPUs (Intel Xeon).", "melt, quench and vibrations of the glass with PET-MAD, on its energy's gradient, 6 runs (103 atoms): 3,712 to 4,238 s each on 4 vCPUs (AMD EPYC).", "r²SCAN relaxation of the glass in our DFT code, 6 runs (103 atoms): 164 to 595 s each on 16 vCPUs (AMD EPYC, Intel Xeon).", "levels of the glass in our DFT code, once with HSE06 and twice with dielectric-dependent PBE0, 6 runs (103 atoms): 295 to 743 s each on 16 vCPUs (AMD EPYC, Intel Xeon)."]}